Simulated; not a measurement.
{"formula": "CuHf2F11", "space_group": "C2/c", "property": "band gap and magnetic moments under pressure", "method": {"name": "r²SCAN, from cells of slightly less and more volume with the shape and atoms relaxed, at 0 K", "program": "dft", "known_error": "In our tests of r²SCAN on nine mostly stiff crystals without moments, the gap's dE/d ln V was on average 1.0 eV from the measured one and its dE/dP 7 meV per GPa, though a soft crystal's error per GPa can be many times that, and those tests say nothing of a magnet's slopes."}, "notes": ["The slopes leave out spin–orbit coupling, which can change them.", "The remaining notes are on the crystal's structure and ground state.", "r²SCAN can choose the wrong magnetic order, or give one to a crystal that really has none."], "caution": "Some of these results are doubtful; see the notes after them.", "values": {"gap_slope_with_pressure_meV_per_GPa": null, "gap_slope_with_log_volume_eV": null, "least_direct_gap_slope_with_log_volume_eV": null, "log_moment_slope_with_log_volume": -0.01, "hydrostatic_bulk_modulus_GPa": 57.5}, "structure": {"cell": {"a": 12.851, "b": 8.015, "c": 9.445, "beta": 131.72}, "sites": [["Cu", "4e", 0, 0.1536, 0.25], ["Hf", "8f", 0.2378, 0.347, 0.1918], ["F", "4c", 0.25, 0.25, 0], ["F", "8f", 0.0541, 0.3821, 0.959], ["F", "8f", 0.0998, 0.1513, 0.5106], ["F", "8f", 0.1116, 0.0228, 0.7816], ["F", "8f", 0.1286, 0.307, 0.287], ["F", "8f", 0.2296, 0.4046, 0.7542]], "relaxed_in": "r²SCAN", "starting_structure": "a calculated one from the Alexandria database"}, "ground_state": {"method": "r²SCAN", "program": "dft", "energy_above_hull_meV_per_atom": 75, "band_gap_eV": 1.28, "band_gap_with_spin_orbit_eV": 1.28, "magnetic_order": "ferromagnetic", "kind_of_order_is_decided_in_this_method": false}, "notes_on_the_results": {"notes": ["With 2% less and more volume (steps of 0.02 in ln V), and the shape and atoms relaxed, in the same magnetic order, the pressure changes by +1.10 and −1.20 GPa, which is a bulk modulus of 57.5 GPa. Each 1% of volume changes a by 0.32%, b by 0.14% and c by 0.28%, and the angles too.", "The r²SCAN gap changes by +41 meV when squeezed and by −52 meV when stretched. Those make no single slope. The squeezed side alone gives a dE/d ln V of −2.07 eV and the stretched side −2.61, and neither counts as a result.", "The least direct gap changes by +41 meV when squeezed and by −52 meV when stretched. Those make no single slope. The squeezed side alone gives a dE/d ln V of −2.07 eV and the stretched side −2.61, and neither counts as a result.", "The integral of the spin density's size, which is 0.15 μB per atom, changes by +0.02% when squeezed and by 0.00% when stretched, so d ln m/d ln V is −0.01. The net moment doesn't change.", "The remaining notes are on the crystal's structure and ground state.", "The magnetic order is undecided, since the lowest states are too close to rank with confidence.", "The gap depends on the order: in r²SCAN and on the same k-points, another state, with opposed spins and no net moment, has a gap that is 0.13 eV wider.", "Without a U, the gap in r²SCAN of a compound with moments on an open d shell can be several times too narrow."]}, "run_times": {"this_property": ["r²SCAN relaxation in a fixed cell, 9 runs (28 atoms, 108 k-points, spin-polarised): from 68 s (4 steps) to 3.4 min (6 steps) on 16 vCPUs (Intel Xeon), summing to 17 min.", "r²SCAN single point with band energies, 3 runs (28 atoms, 108 k-points, spin-polarised): from 40 s to 66 s (both of those: bands at 54 k-points) on 16 vCPUs (Intel Xeon), summing to 2.7 min.", "Together these used 5.1 vCPU-hours."]}}